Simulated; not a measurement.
{"formula": "MgV2Pd8", "space_group": "C2/m", "property": "magnetic ground state among collinear orders", "method": {"name": "r²SCAN", "program": "dft", "known_error": "On metals of V to Ni other than oxides and halides in our tests, it told rightly whether a magnet has a net moment or is an antiferromagnet in 82 of 96, made strong magnets' net moments 14% too large on average, and gave moments to 13 of 22 that have no magnetic order. Its competing phases and elements may have used any of our builds. Put on one zero, their energies agreed within 0.13 meV per atom in nine of ten, but about one magnetic run in fifty ended in another state."}, "notes": ["The moments are spins alone, and a site's is that within a sphere whose radius is about 0.4 of its atom's shortest bond.", "A label such as Pd3 counts that element's sites, in the structure's order.", "Plain r²SCAN's moments in the antiferromagnetic metals that we tested were about right where the measured ones are large, but 1 to 2 μB too high where those are about 2 μB or less. Plain r²SCAN also gives moments, small or large, to many metals that have no magnetic order."], "caution": "Some of these results are doubtful; see the notes after them.", "values": {"magnetic_order": "antiferromagnetic", "kind_of_order_is_decided_in_this_method": true, "net_moment_μB_per_formula_unit": 0.0, "site_moments_μB": {"V": [1.65, -1.65], "Pd3": [0.03, -0.03]}, "list_of_orders": [{"order": "spins opposed in 1/4 of the V–V pairs at 2.90 Å, 3/4 at 4.66 Å and half at 6.04 Å", "energy_meV_per_magnetic_atom": -5.6}, {"order": "spins opposed in none of the V–V pairs at 2.90 Å, all at 4.66 Å and none at 6.04 Å", "energy_meV_per_magnetic_atom": -4.7}, {"order": "the ground state's order (spins opposed in half of the V–V pairs at 2.90 Å, half at 4.66 Å and none at 6.04 Å)", "energy_meV_per_magnetic_atom": -3.2}, {"order": "spins opposed in half of the V–V pairs at 2.90 Å, half at 4.66 Å and all at 6.04 Å", "energy_meV_per_magnetic_atom": -2.4}, {"order": "parallel spins", "energy_meV_per_magnetic_atom": 0}, {"order": "spins opposed in all of the V–V pairs at 2.90 Å, all at 4.66 Å and all at 6.04 Å", "energy_meV_per_magnetic_atom": 9.2}]}, "structure": {"cell": {"a": 13.942, "b": 3.939, "c": 6.181, "beta": 105.68}, "sites": [["Mg", "2a", 0, 0, 0], ["V", "4i", 0.2744, 0, 0.3512], ["Pd", "4i", 0.0991, 0, 0.4626], ["Pd", "4i", 0.1815, 0, 0.9182], ["Pd", "4i", 0.356, 0, 0.801], ["Pd", "4i", 0.4542, 0, 0.2744]], "relaxed_in": "r²SCAN", "starting_structure": "a calculated one from the Alexandria database"}, "ground_state": {"method": "r²SCAN", "program": "dft", "energy_above_hull_meV_per_atom": 40}, "notes_on_the_results": {"notes": ["By their coarse meshes of k-points, the list's energies can be several meV off.", "Spins are opposed in half of the V–V pairs at 2.90 Å and in all at 3.94 Å. The spins form alternating (1 1 −1) layers, 3.3 Å apart.", "No state is clearly lower than this one, of those found from 14 collinear starts. The list's distances and energies, per V, are from rougher runs with fewer k-points, on the structure relaxed from parallel spins. With the two compared states relaxed and with the full k-points, this state lies 5.8 meV per V below parallel spins. The list leaves out further states, from −2.1 up.", "By our own fit to the orders' energies, the couplings compete. So a non-collinear order, which this search leaves out, may be lower."]}}